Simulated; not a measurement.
{"formula": "Cr3V(PO4)6", "space_group": "P1", "property": "electric field gradients and quadrupole couplings", "method": {"name": "r²SCAN+U (U = 1 eV on Cr and 1 eV on V)", "program": "dft", "known_error": "In our tests on 74 crystals, none a known magnet or with a U, 83 quadrupole couplings lay typically 10% from the measured ones, but small ones can be far off, and in four salts with nearly degenerate d orbitals Fe's Mössbauer splittings were mostly 1.6 to 3 times too large."}, "notes": ["The gradients are for atoms at rest. Vzz is the tensor's principal value of largest size. A coupling is the size of eQVzz/h, for the isotope's tabulated quadrupole moment Q (Stone, IAEA, INDC(NDS)-0833, 2021). A site's number counts its element's sites in the structure's order.", "The gradients are those of the magnetic state, whose order, uneven filling of the orbitals or slight distortion can give a site a gradient or an asymmetry that the structure's symmetry forbids. Where it makes a site's atoms differ, the largest is given. An NQR line leaves out the hyperfine field of that order, which would split it.", "The remaining notes are on the crystal's structure and ground state.", "r²SCAN+U can choose the wrong magnetic order, or give one to a crystal that really has none.", "With a U, an order of the d orbitals can distort a crystal far more than it really does."], "caution": "Some of these results are doubtful; see the notes after them.", "structure": {"cell": {"a": 8.207, "b": 8.228, "c": 8.561, "alpha": 61.3, "beta": 89.78, "gamma": 60.1}, "sites": [["Cr", "1a", 0, 0, 0], ["Cr", "1a", 0.2204, 0.5629, 0.6509], ["Cr", "1a", 0.717, 0.5733, 0.1379], ["V", "1a", 0.4931, 0.0106, 0.4843], ["P", "1a", 0.1074, 0.5078, 0.3139], ["P", "1a", 0.328, 0.7803, 0.8225], ["P", "1a", 0.3857, 0.7873, 0.3171], ["P", "1a", 0.6048, 0.0683, 0.8219], ["P", "1a", 0.8279, 0.0641, 0.3177], ["P", "1a", 0.8888, 0.5069, 0.8222], ["O", "1a", 0.09, 0.4586, 0.7913], ["O", "1a", 0.1205, 0.6832, 0.1479], ["O", "1a", 0.1675, 0.483, 0.4955], ["O", "1a", 0.1765, 0.9514, 0.8623], ["O", "1a", 0.1881, 0.9675, 0.1628], ["O", "1a", 0.2576, 0.6475, 0.8074], ["O", "1a", 0.2588, 0.2816, 0.3364], ["O", "1a", 0.3527, 0.9137, 0.6347], ["O", "1a", 0.3547, 0.6605, 0.5054], ["O", "1a", 0.4541, 0.287, 0.8086], ["O", "1a", 0.4604, 0.9155, 0.3409], ["O", "1a", 0.5279, 0.6113, 0.9755], ["O", "1a", 0.5399, 0.6128, 0.2867], ["O", "1a", 0.5439, 0.0897, 0.6403], ["O", "1a", 0.5941, 0.8868, 0.9871], ["O", "1a", 0.6234, 0.1157, 0.34], ["O", "1a", 0.7262, 0.7222, 0.6412], ["O", "1a", 0.8069, 0.0298, 0.8454], ["O", "1a", 0.8366, 0.2613, 0.2746], ["O", "1a", 0.8431, 0.024, 0.1593], ["O", "1a", 0.875, 0.3159, 0.8546], ["O", "1a", 0.8851, 0.5372, 0.9836], ["O", "1a", 0.9021, 0.5493, 0.2887], ["O", "1a", 0.9845, 0.8568, 0.5025]], "relaxed_in": "r²SCAN+U (U = 1 eV on Cr and 1 eV on V)", "starting_structure": "a calculated one from the Materials Project"}, "values": {"sites": {"Cr1": {"Vzz_1e21_V_per_m2": -6.69, "asymmetry": 0.91, "isotope": "53Cr", "quadrupole_coupling_size_MHz": 24.3, "highest_NQR_line_MHz": 13.7}, "Cr2": {"Vzz_1e21_V_per_m2": 5.2, "asymmetry": 0.42, "isotope": "53Cr", "quadrupole_coupling_size_MHz": 18.9, "highest_NQR_line_MHz": 9.7}, "Cr3": {"Vzz_1e21_V_per_m2": -7.61, "asymmetry": 0.39, "isotope": "53Cr", "quadrupole_coupling_size_MHz": 27.6, "highest_NQR_line_MHz": 14.1}, "V": {"Vzz_1e21_V_per_m2": 0.32, "asymmetry": 0.57, "Vzz_axis": "at 32° to its shortest bond (to O)", "isotope": "51V", "quadrupole_coupling_size_MHz": 0.406, "highest_NQR_line_MHz": 0.084}, "P1": {"Vzz_1e21_V_per_m2": 1.74, "asymmetry": 0.32}, "P2": {"Vzz_1e21_V_per_m2": 1.19, "asymmetry": 0.66}, "P3": {"Vzz_1e21_V_per_m2": 2.56, "asymmetry": 0.91}, "P4": {"Vzz_1e21_V_per_m2": 1.55, "asymmetry": 0.58}, "P5": {"Vzz_1e21_V_per_m2": 1.56, "asymmetry": 0.63}, "P6": {"Vzz_1e21_V_per_m2": 2.26, "asymmetry": 0.66}, "O1": {"Vzz_1e21_V_per_m2": 9.02, "asymmetry": 0.11, "isotope": "17O", "quadrupole_coupling_size_MHz": 5.58, "highest_NQR_line_MHz": 1.67}, "O2": {"Vzz_1e21_V_per_m2": 10.0, "asymmetry": 0.25, "isotope": "17O", "quadrupole_coupling_size_MHz": 6.19, "highest_NQR_line_MHz": 1.84}, "O3": {"Vzz_1e21_V_per_m2": 10.9, "asymmetry": 0.11, "isotope": "17O", "quadrupole_coupling_size_MHz": 6.77, "highest_NQR_line_MHz": 2.03}, "O4": {"Vzz_1e21_V_per_m2": 9.64, "asymmetry": 0.46, "isotope": "17O", "quadrupole_coupling_size_MHz": 5.97, "highest_NQR_line_MHz": 1.72}, "O5": {"Vzz_1e21_V_per_m2": 9.88, "asymmetry": 0.14, "isotope": "17O", "quadrupole_coupling_size_MHz": 6.12, "highest_NQR_line_MHz": 1.83}, "O6": {"Vzz_1e21_V_per_m2": 10.4, "asymmetry": 0.51, "isotope": "17O", "quadrupole_coupling_size_MHz": 6.45, "highest_NQR_line_MHz": 1.85}, "O7": {"Vzz_1e21_V_per_m2": 9.25, "asymmetry": 0.14, "isotope": "17O", "quadrupole_coupling_size_MHz": 5.72, "highest_NQR_line_MHz": 1.71}, "O8": {"Vzz_1e21_V_per_m2": 9.76, "asymmetry": 0.1, "isotope": "17O", "quadrupole_coupling_size_MHz": 6.04, "highest_NQR_line_MHz": 1.81}, "O9": {"Vzz_1e21_V_per_m2": 9.61, "asymmetry": 0.17, "isotope": "17O", "quadrupole_coupling_size_MHz": 5.95, "highest_NQR_line_MHz": 1.78}, "O10": {"Vzz_1e21_V_per_m2": 9.34, "asymmetry": 0.26, "isotope": "17O", "quadrupole_coupling_size_MHz": 5.78, "highest_NQR_line_MHz": 1.71}, "O11": {"Vzz_1e21_V_per_m2": 9.4, "asymmetry": 0.21, "isotope": "17O", "quadrupole_coupling_size_MHz": 5.82, "highest_NQR_line_MHz": 1.73}, "O12": {"Vzz_1e21_V_per_m2": 9.99, "asymmetry": 0.28, "isotope": "17O", "quadrupole_coupling_size_MHz": 6.18, "highest_NQR_line_MHz": 1.83}, "O13": {"Vzz_1e21_V_per_m2": 10.1, "asymmetry": 0.31, "isotope": "17O", "quadrupole_coupling_size_MHz": 6.25, "highest_NQR_line_MHz": 1.84}, "O14": {"Vzz_1e21_V_per_m2": 10.1, "asymmetry": 0.14, "isotope": "17O", "quadrupole_coupling_size_MHz": 6.24, "highest_NQR_line_MHz": 1.86}, "O15": {"Vzz_1e21_V_per_m2": 9.85, "asymmetry": 0.15, "isotope": "17O", "quadrupole_coupling_size_MHz": 6.09, "highest_NQR_line_MHz": 1.82}, "O16": {"Vzz_1e21_V_per_m2": 9.27, "asymmetry": 0.14, "isotope": "17O", "quadrupole_coupling_size_MHz": 5.74, "highest_NQR_line_MHz": 1.71}, "O17": {"Vzz_1e21_V_per_m2": 9.97, "asymmetry": 0.26, "isotope": "17O", "quadrupole_coupling_size_MHz": 6.17, "highest_NQR_line_MHz": 1.83}, "O18": {"Vzz_1e21_V_per_m2": 9.84, "asymmetry": 0.19, "isotope": "17O", "quadrupole_coupling_size_MHz": 6.09, "highest_NQR_line_MHz": 1.81}, "O19": {"Vzz_1e21_V_per_m2": 10.3, "asymmetry": 0.5, "isotope": "17O", "quadrupole_coupling_size_MHz": 6.38, "highest_NQR_line_MHz": 1.83}, "O20": {"Vzz_1e21_V_per_m2": 9.64, "asymmetry": 0.25, "isotope": "17O", "quadrupole_coupling_size_MHz": 5.97, "highest_NQR_line_MHz": 1.77}, "O21": {"Vzz_1e21_V_per_m2": 9.98, "asymmetry": 0.07, "isotope": "17O", "quadrupole_coupling_size_MHz": 6.18, "highest_NQR_line_MHz": 1.85}, "O22": {"Vzz_1e21_V_per_m2": 9.79, "asymmetry": 0.45, "isotope": "17O", "quadrupole_coupling_size_MHz": 6.06, "highest_NQR_line_MHz": 1.75}, "O23": {"Vzz_1e21_V_per_m2": 9.53, "asymmetry": 0.33, "isotope": "17O", "quadrupole_coupling_size_MHz": 5.9, "highest_NQR_line_MHz": 1.73}, "O24": {"Vzz_1e21_V_per_m2": 10.5, "asymmetry": 0.13, "isotope": "17O", "quadrupole_coupling_size_MHz": 6.5, "highest_NQR_line_MHz": 1.94}}}, "ground_state": {"method": "r²SCAN+U", "program": "dft", "energy_above_hull_meV_per_atom": 61, "magnetic_order": "ferromagnetic"}, "notes_on_the_results": {"notes": ["By Löwdin's projections, V's d orbitals hold 3.04 electrons, and dxy + dx²−y² − (dxz + dyz)/2 − dz² is +0.02, with z along the axis of Vzz. These counts move charge from anions to cations, so they compare only between sites with like neighbours, and to about 0.03 electron. A positive imbalance makes Vzz more positive, but uneven p orbitals, which aren't counted, often outweigh it.", "Where the asymmetry is near 1, Vzz's sign and axis say little.", "The remaining notes are on the crystal's structure and ground state.", "The crystal's relaxation began in space group R3 with 34 atoms in the primitive cell, and didn't keep that symmetry.", "The electrons with a U may settle in several states, and this is the lowest that a search found in this cell.", "In our tests on oxides of tetravalent or pentavalent Cr, so narrow a gap in r²SCAN with a U was typically a quarter of HSE06's. So it may be several times too narrow, though the only one that we could set against measurement was too wide."]}, "run_times": {"this_property": ["r²SCAN+U single point with electric field gradients (34 atoms, 120 k-points, spin-polarised): 3.8 min on 16 vCPUs (AMD EPYC).", "r²SCAN+U single point (34 atoms, 120 k-points, spin-polarised): 4.4 min on 16 vCPUs (AMD EPYC).", "Together these used 2.2 vCPU-hours."]}}